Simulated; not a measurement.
{"title": "HF breaking the Si–Si dimer bond of (*O)₂(*SiF)SiF, on Si(100)-(2×1), with one F on each dimer atom", "sort": "cleavage of a dimer bond", "process": "chemical etching, by neutral molecules or atoms in a vacuum, with no ions, light or solvent", "equation": "(*O)₂(*SiF)SiF + HF(g) → (*O)₂SiF₂ + *SiHF", "notation": "A star marks an atom that is bound to the rest of the solid, a dot a dangling bond, and (g) one molecule or atom in the gas.", "surface": "Si(100)-(2×1), with one F on each dimer atom. An O atom was put into each of two of the reacting atom's bonds to the solid.", "molecules": ["HF, hydrogen fluoride"], "series": [{"series": "A molecule breaks one of a surface atom's bonds (the proton's relay: none; the surface: Si(100)-(2×1), with one F on each dimer atom; the site: 1; the bond: to *SiF (a dimer bond); the atom's end groups: F; the atom's bonds to the solid: 3; the O atoms in its back bonds: 2)", "what_changes": "the etchant", "here": "HF"}, {"series": "A molecule breaks one of a surface atom's bonds (the etchant: HF; the proton's relay: none; the surface: Si(100)-(2×1), with one F on each dimer atom; the site: 1; the atom's end groups: F; the atom's bonds to the solid: 3; the O atoms in its back bonds: 2; the kind of bond: one to the solid)", "what_changes": "the bond", "here": "to *SiF (a dimer bond)"}, {"series": "A molecule breaks one of a surface atom's bonds (the etchant: HF; the proton's relay: none; the surface: Si(100)-(2×1), with one F on each dimer atom; the site: 1; the bond: to *SiF (a dimer bond); the atom's end groups: F; the atom's bonds to the solid: 3)", "what_changes": "the O atoms in its back bonds", "here": "2"}, {"series": "A molecule breaks one of a surface atom's bonds (the etchant: HX; the proton's relay: none; the surface: Si(100)-(2×1), with one X on each dimer atom; the site: 1; the bond: to *SiX (a dimer bond); the atom's end groups: X; the atom's bonds to the solid: 3; the O atoms in its back bonds: 2)", "what_changes": "the halogen X", "here": "F"}], "method": {"slab": "The slab was cut from the bulk crystal, with 7 atomic layers and an H-capped back. The lowest 2 layers and their H are held. For this record DFT relaxed all but the 32 held atoms of the slab's 82 (Si₅₆H₁₆O₂F₈), in a periodic cell of 10.87 by 10.87 Å at 90° (1.18 nm²) that is 25 Å high. The cell's sides and the held atoms' places were set beforehand, with our DFT code, another plane-wave PAW code.", "dft": "Plane-wave PAW DFT in VASP 6.6.1, with a cutoff of 500 eV, a 2×2 mesh of k-points shifted from Γ by 0.5 and 0.5 of a step, Gaussian smearing of 0.01 eV and a dipole correction. Each gas is one molecule in a box, at the same cutoff. The PAW datasets are VASP's F_GW_new, H_GW, O_GW_new and Si, whose projectors are applied in real space on slabs. Structures were converged on r²SCAN+rVV10's own forces, to 0.03 eV/Å unless a doubt says otherwise, by our optimiser, in which a learned potential only chooses the next point. Each energy is then a single point from a fresh start, with its total moment held at a whole number. Where a closed shell on a slab had orbitals that polarise easily, or a narrow gap, a start with opposed moments was tried too, and a triplet if that won, if the gap was narrow or, in r²SCAN+rVV10, if one atom had filled and empty levels close together. A molecule with a small gap was tried at other total moments. Other methods began from r²SCAN+rVV10's moments, and on a slab kept an open shell's total. The lowest state is given, and that search can miss a lower one. The values in HSE06-D3(BJ), rev-vdW-DF2 and RPBE are such single points on r²SCAN+rVV10's structures, and not those methods' own minima or saddles. RPBE has no dispersion term, so can put a state that dispersion binds, as it does a large adsorbed molecule, far too high. Short launches in RPBE start each run, seed its spins, and print the charges of r²SCAN+rVV10's orbitals, which they then hold still. Their energies and forces, of which VASP can warn, aren't used. HSE06's exact exchange is on VASP's coarser grid (PRECFOCK = Fast), which by an estimate puts about 1% of such cases off by 0.02 to 0.05 eV, or over 10% of a small value.", "search": "Paths were searched with the potential PET-MAD (PET-MAD-S 1.6, learned from r²SCAN without spin), with D3(BJ) added. From 1 choice of reacting atoms it relaxed 104 poses with the bonds half made, tried to climb from 10 of them to saddles, and drove the bonds from 10 other starts, and found 6 paths, repeats included. 4 of the lowest paths were then tried in DFT. The record gives one that runs downhill from the gas if there is one, and otherwise the lowest, preferring those without side reactions. Each saddle has a negative curvature in DFT, and was followed down on both sides. A lower path, or another reaction altogether, may exist. Any barrier between the gas and the path's start wasn't searched for in DFT. Beside those counts, a second search from 26 new starts, with another learned potential, offered DFT two further paths. The path that is given came from it. The lowest product was also sought by a second search, from new starts.", "clusters": "A value “on a cluster” is the slab's in HSE06-D3(BJ), plus the named method's less HSE06-D3(BJ)'s on H9F3O2Si4, which is cut from each structure around the reacting atoms, with H on its 8 cut bonds. A gas is its own cluster. Those runs are PySCF's, all-electron and scalar-relativistic (X2C), with density fitting and no counterpoise correction. The functionals are in x2c-TZVPPall with added diffuse functions, and the VV10 and rVV10 terms are evaluated on densities that were converged without them. CCSD(T) is on restricted Hartree–Fock orbitals in x2c-TZVPPall, with a frozen core, and without the empty natural orbitals that MP2 and HSE06 hardly fill. MP2 adds those orbitals and the step to x2c-QZVPPall with diffuse functions, without extrapolating. Whatever the cluster leaves out, such as most of a molecule's binding by dispersion, stays the hybrid's. As a test of the cut, the change from r²SCAN+rVV10 to HSE06-D3(BJ) in the barrier differs by 0.02 eV between cluster and slab, or 1% of that value. In six steps of deposition, ωB97M-V's values on a cluster lay a mean 0.07 eV (6%) from its values on the whole slab in our DFT code, mostly binding more, and 0.19 eV (25%) for one adsorption.", "zero_point_terms": "They are harmonic, from the vibrations of 10 atoms at and around the reacting bonds, with all the others held. DFT's are from central differences of 0.03 Å, which soften the turning of an X–H, so that a free H₂'s or HF's reads up to about 200i cm⁻¹. "}, "known_errors": ["Where 17 saddles from the same search were set against experiments, mostly for small molecules on silicon and metals, r²SCAN+rVV10's energy from the gas was off by 0.38 eV on average (70% of their mean size), and too low in 16. Against seven measured activation energies of eliminations from silanes, halodisilanes and germanes in the gas, r²SCAN+rVV10 with zero-point terms was off by 0.18 eV on average (8%), and missed our mark on the changes between like reactions (0.28 eV off, or about 100% of their mean size). On those molecules ωB97M-V (7%) and CCSD(T) (5%) met our marks. The highest step of one atom's removal didn't predict the measured activation energies of eight whole etches of Si and SiO₂, and missed our mark. Three of those, all by halogens or their atoms, had a stage for which no path to a stable product was found, and the other five were off by 0.8 eV on average (about 80%). These checks, and any counts of repeated searches, are from calculations in our DFT code, another code. The quickest 26 of 28 steps that were searched afresh in both codes had the same sort of outcome, though in one a search found only a part of the path. Their r²SCAN+rVV10 barriers and other energies differed by a mean 0.018 eV (under 2%), and by at most 0.05 eV but for two reaction energies (0.13 and 0.28 eV), whose searches probably found different products. The other 2 weren't compared.", "In a random 44 steps with a whole barrier, a harder search from another seed moved that by a mean 0.04 eV (3%), and lowered no highest saddle by over 0.05 eV, but in two it found only a barrier 0.3 or 0.5 eV (5 or 48%) higher. Of eight with a partial or stray path, it lowered one by 1.05 eV (75% of those barriers' mean). Of 11 with no barrier, it gave a saddle in one. ", "Energies are electronic ones, extrapolated to no smearing, with no zero-point, thermal or entropy terms and no spin–orbit coupling. They hold for this slab and coverage, and the slab's size wasn't varied for this case."], "reacting_bonds": {"mechanism_searched": "The reacting Si atom gains F, and the Si atom from which it parts gains H.", "site_and_mechanism": "directly", "bonds_to_form": ["Si49–F83", "Si52–H84"], "bonds_to_break": ["F83–H84", "Si49–Si52"]}, "outcome": "One saddle was found on the path.", "values": [{"quantity": "barrier", "definition": "The energy of the saddle less that of the path's start.", "eV": {"r²SCAN+rVV10": 1.59, "CCSD(T) on a cluster": 1.96, "HSE06-D3(BJ)": 1.76, "rev-vdW-DF2": 1.5, "RPBE": 1.61, "ωB97M-V on a cluster": 1.82}, "agreement": "The slab's 3 methods with dispersion span 0.26 eV, or 16% of r²SCAN+rVV10's value.", "zero_point_term_to_add_eV": {"r²SCAN+rVV10": -0.12}}, {"quantity": "saddle's energy from the gas", "definition": "The energy of the saddle less that of the reactants apart. It's negative where the saddle lies below the gas's level.", "eV": {"r²SCAN+rVV10": 1.24, "CCSD(T) on a cluster": 1.73, "HSE06-D3(BJ)": 1.53, "rev-vdW-DF2": 1.24, "RPBE": 1.67, "ωB97M-V on a cluster": 1.56}, "agreement": "The slab's 3 methods with dispersion agree on the sign, and span 0.29 eV, or 23% of r²SCAN+rVV10's value. RPBE, without dispersion, has the same sign as r²SCAN+rVV10.", "zero_point_term_to_add_eV": {"r²SCAN+rVV10": -0.06}}, {"quantity": "reverse barrier", "definition": "The energy of the saddle less that of the path's end.", "eV": {"r²SCAN+rVV10": 3.34, "CCSD(T) on a cluster": 3.8, "HSE06-D3(BJ)": 3.37, "rev-vdW-DF2": 3.12, "RPBE": 3.09, "ωB97M-V on a cluster": 3.62}, "agreement": "The slab's 3 methods with dispersion span 0.25 eV, or 7% of r²SCAN+rVV10's value.", "zero_point_term_to_add_eV": {"r²SCAN+rVV10": -0.11}}, {"quantity": "largest rise", "definition": "Each method's own largest rise from one state to a later one, between the reactants and the products, among the states that it calculated. In r²SCAN+rVV10 it's from the path's start to the saddle.", "eV": {"r²SCAN+rVV10": 1.59, "CCSD(T) on a cluster": 1.96, "HSE06-D3(BJ)": 1.76, "rev-vdW-DF2": 1.5, "RPBE": 1.67, "ωB97M-V on a cluster": 1.82}, "agreement": "The slab's 3 methods with dispersion span 0.26 eV, or 16% of r²SCAN+rVV10's value.", "zero_point_term_to_add_eV": {"r²SCAN+rVV10": -0.12}}, {"quantity": "adsorption energy", "definition": "The energy of the path's start less that of the reactants apart. It's negative where the gas binds, before it reacts. Only places near the reacting sites were searched.", "eV": {"r²SCAN+rVV10": -0.35, "CCSD(T) on a cluster": -0.23, "HSE06-D3(BJ)": -0.22, "rev-vdW-DF2": -0.26, "RPBE": 0.06, "ωB97M-V on a cluster": -0.26}, "agreement": "The slab's 3 methods with dispersion agree on the sign, and span 0.13 eV, or 37% of r²SCAN+rVV10's value. RPBE, without dispersion, has the opposite sign to r²SCAN+rVV10.", "zero_point_term_to_add_eV": {"r²SCAN+rVV10": 0.07}}, {"quantity": "reaction energy", "definition": "The energy of the path's end less that of the reactants apart. It's negative where the step releases energy. The product is the minimum in which this path ends, and may not be the lowest.", "eV": {"r²SCAN+rVV10": -2.1, "CCSD(T) on a cluster": -2.08, "HSE06-D3(BJ)": -1.84, "rev-vdW-DF2": -1.88, "RPBE": -1.43, "ωB97M-V on a cluster": -2.06}, "agreement": "The slab's 3 methods with dispersion agree on the sign, and span 0.26 eV, or 12% of r²SCAN+rVV10's value. RPBE, without dispersion, has the same sign as r²SCAN+rVV10.", "zero_point_term_to_add_eV": {"r²SCAN+rVV10": 0.05}}], "rate_constants": {"about": "log₁₀ of rates in s⁻¹ over one saddle at one site, by harmonic transition-state theory. Each takes its method's energies, and r²SCAN+rVV10's quantum vibrations of the atoms that the zero-point terms cover, with those under 50 cm⁻¹ raised to that. The spread is that of the methods with dispersion. It isn't the whole error, since tunnelling, other paths, anharmonic motion and the other atoms' entropy are left out. None is given where a barrier is too low for the theory, or from a molecule that the method binds by under 3kT. They haven't been checked against measurements, and aren't rates of growth or etching.", "tables": [{"of": "From the gas over the saddle. It's for a free site and an ideal gas at 1 Torr, and holds while adsorbed molecules mostly desorb again. None is given where they would mostly fill the site.", "rates": [{"celsius": 25, "log10_per_second": {"r²SCAN+rVV10": -16.9, "CCSD(T) on a cluster": -25.2, "HSE06-D3(BJ)": -21.9, "rev-vdW-DF2": -17.0, "RPBE": -24.1, "ωB97M-V on a cluster": -22.3}, "spread_in_decades": 8.3}, {"celsius": 250, "log10_per_second": {"r²SCAN+rVV10": -8.4, "CCSD(T) on a cluster": -13.1, "HSE06-D3(BJ)": -11.3, "rev-vdW-DF2": -8.5, "RPBE": -12.5, "ωB97M-V on a cluster": -11.5}, "spread_in_decades": 4.7}, {"celsius": 600, "log10_per_second": {"r²SCAN+rVV10": -3.8, "CCSD(T) on a cluster": -6.6, "HSE06-D3(BJ)": -5.5, "rev-vdW-DF2": -3.8, "RPBE": -6.3, "ωB97M-V on a cluster": -5.6}, "spread_in_decades": 2.8}]}, {"of": "From the path's start over the saddle. The molecule can desorb instead, so this doesn't rank gases by how readily they react.", "rates": [{"celsius": 25, "log10_per_second": {"r²SCAN+rVV10": -12.4, "CCSD(T) on a cluster": -18.7, "HSE06-D3(BJ)": -15.3, "rev-vdW-DF2": -11.0, "RPBE": null, "ωB97M-V on a cluster": -16.3}, "spread_in_decades": 7.7}, {"celsius": 250, "log10_per_second": {"r²SCAN+rVV10": -1.8, "CCSD(T) on a cluster": -5.4, "HSE06-D3(BJ)": -3.4, "rev-vdW-DF2": -1.0, "RPBE": null, "ωB97M-V on a cluster": -4.0}, "spread_in_decades": 4.4}, {"celsius": 600, "log10_per_second": {"r²SCAN+rVV10": 3.9, "CCSD(T) on a cluster": null, "HSE06-D3(BJ)": null, "rev-vdW-DF2": null, "RPBE": null, "ωB97M-V on a cluster": null}}]}, {"of": "Backwards from the path's end over the saddle.", "rates": [{"celsius": 25, "log10_per_second": {"r²SCAN+rVV10": -42.0, "CCSD(T) on a cluster": -49.9, "HSE06-D3(BJ)": -42.5, "rev-vdW-DF2": -38.3, "RPBE": -37.8, "ωB97M-V on a cluster": -46.8}, "spread_in_decades": 11.6}, {"celsius": 250, "log10_per_second": {"r²SCAN+rVV10": -18.3, "CCSD(T) on a cluster": -22.8, "HSE06-D3(BJ)": -18.6, "rev-vdW-DF2": -16.2, "RPBE": -15.9, "ωB97M-V on a cluster": -21.0}, "spread_in_decades": 6.6}, {"celsius": 600, "log10_per_second": {"r²SCAN+rVV10": -5.6, "CCSD(T) on a cluster": -8.3, "HSE06-D3(BJ)": -5.8, "rev-vdW-DF2": -4.4, "RPBE": -4.2, "ωB97M-V on a cluster": -7.3}, "spread_in_decades": 3.9}]}]}, "notes": ["A separate search over sites and conformers found no product of this equation alone that lies more than 0.05 eV below this path's."], "states": {"about": "All of these are r²SCAN+rVV10's, unless a key names another method. An atom's number is its place in the cell, and a bonded neighbour is any atom within about 1.3 times the sum of the covalent radii, which at a saddle can be a mere contact. Energies count from the surface before the step, with any arriving gas far away. An imaginary wavenumber is from DFT's curvature along a direction that the optimiser's model gave, so its size is roughly a lower limit. Stiff vibrations are the harmonic ones above 1300 cm⁻¹, of the atoms around the reacting bonds alone. A slab's gap and edges are those of the whole thin slab at its k-points, surface states and underside included, so they aren't the material's own. Those points omit Γ, so they can overstate even the slab's gap, and serve only to compare states. Where a molecule has no bound empty level, its LUMO is a state of its box. The dipole is the whole cell's, and is positive where its positive end is on top. Bader's charges are left out where their basins were doubtful, and on a slab with covalent bonds between like atoms, where their signs can mislead. Hirshfeld's are on another scale, and are usually several times smaller. ", "in_order": [{"state": "the surface before the step", "is": "a minimum", "lengths_Å": {"Si49–Si52": 2.39}, "bonded_neighbours_Å": {"Si49": "F73 1.57, O81 1.62, O82 1.62, Si52 2.39", "Si52": "F76 1.60, Si44 2.36, Si43 2.36, Si49 2.39"}, "hirshfeld_charges_e": {"Si49": 0.46, "Si52": 0.19}, "gap_eV": {"r²SCAN+rVV10": 1.55, "HSE06-D3(BJ)": 2.03}, "band_edges_from_the_vacuum_eV": {"r²SCAN+rVV10": {"highest_filled": -6.78, "lowest_empty": -5.24}, "HSE06-D3(BJ)": {"highest_filled": -7.16, "lowest_empty": -5.14}}, "dipole_e_Å": -1.08}, {"state": "the arriving gas", "is": "a molecule of HF", "lengths_Å": {"F83–H84": 0.92}, "stiff_vibrations_per_cm": [4055], "bonded_neighbours_Å": {"F83": "H84 0.92", "H84": "F83 0.92"}, "hirshfeld_charges_e": {"F83": -0.22, "H84": 0.22}, "homo_lumo_gap_eV": {"r²SCAN+rVV10": 9.72, "HSE06-D3(BJ)": 10.73}}, {"state": "the path's start", "is": "a minimum", "energy_eV": -0.35, "lengths_Å": {"Si49–F83": 2.87, "Si52–H84": 3.54, "F83–H84": 0.93, "Si49–Si52": 2.4}, "stiff_vibrations_per_cm": [3828], "bonded_neighbours_Å": {"Si49": "F73 1.57, O81 1.62, O82 1.62, Si52 2.40", "Si52": "F76 1.60, Si43 2.36, Si44 2.37, Si49 2.40", "F83": "H84 0.93", "H84": "F83 0.93"}, "hirshfeld_charges_e": {"Si49": 0.46, "Si52": 0.19, "F83": -0.16, "H84": 0.18}, "gap_eV": {"r²SCAN+rVV10": 1.55, "HSE06-D3(BJ)": 2.03}, "dipole_e_Å": -0.99}, {"state": "the saddle", "is": "a saddle", "energy_eV": 1.24, "lengths_Å": {"Si49–F83": 1.99, "Si52–H84": 1.83, "F83–H84": 1.16, "Si49–Si52": 2.8}, "angles_deg": {"H84–F83–Si49": 63, "Si52–Si49–F83": 75, "F83–H84–Si52": 174, "Si49–Si52–H84": 39}, "imaginary_wavenumber_per_cm": 910, "stiff_vibrations_per_cm": [1642], "bonded_neighbours_Å": {"Si49": "F73 1.57, F83 1.99, O82 1.62, O81 1.62, H84 1.79, Si52 2.80", "Si52": "F76 1.61, H84 1.83, Si44 2.36, Si43 2.36, Si49 2.80", "F83": "H84 1.16, Si49 1.99", "H84": "F83 1.16, Si49 1.79, Si52 1.83"}, "hirshfeld_charges_e": {"Si49": 0.52, "Si52": 0.21, "F83": -0.12, "H84": 0.04}, "gap_eV": {"r²SCAN+rVV10": 1.62, "HSE06-D3(BJ)": 2.09}, "dipole_e_Å": -1.07}, {"state": "the path's end", "is": "a minimum", "energy_eV": -2.1, "lengths_Å": {"Si49–F83": 1.56, "Si52–H84": 1.48, "F83–H84": 2.66, "Si49–Si52": 4.25}, "stiff_vibrations_per_cm": [2226], "bonded_neighbours_Å": {"Si49": "F83 1.56, F73 1.57, O82 1.60, O81 1.60", "Si52": "H84 1.48, F76 1.62, Si44 2.35, Si43 2.35", "F83": "Si49 1.56", "H84": "Si52 1.48"}, "hirshfeld_charges_e": {"Si49": 0.61, "Si52": 0.26, "F83": -0.16, "H84": -0.06}, "gap_eV": {"r²SCAN+rVV10": 1.6, "HSE06-D3(BJ)": 2.06}, "dipole_e_Å": -0.93}]}, "structures": {"about": "Positions in Å of the reacting groups and the atoms that hold them, with the vacuum along +z. The minima and saddles are r²SCAN+rVV10's. The slab is periodic in its plane, so two bonded atoms may be printed a cell apart.", "the path's start": "Si43 4.01 1.44 13.75; Si44 6.72 4.14 13.77; Si49 3.41 4.72 15.71; Si52 5.05 3.09 15.07; F73 3.17 4.70 17.27; F76 5.70 2.39 16.36; O81 1.97 4.50 15.01; O82 3.77 6.21 15.20; F83 5.80 5.20 17.24; H84 6.72 5.23 17.35", "the saddle": "Si43 3.96 1.43 13.74; Si44 6.75 4.14 13.73; Si49 3.34 4.93 15.86; Si52 5.17 2.98 15.04; F73 2.80 5.00 17.33; F76 5.89 2.15 16.21; O81 2.19 4.06 15.11; O82 3.27 6.27 14.95; F83 5.08 5.51 16.61; H84 5.06 4.50 16.05", "the path's end": "Si43 4.01 1.39 13.71; Si44 6.73 4.15 13.74; Si49 2.45 5.57 15.88; Si52 5.46 2.67 15.05; F73 0.96 5.97 16.19; F76 6.51 1.60 15.64; O81 2.46 4.35 14.83; O82 3.22 6.76 15.14; F83 3.15 5.16 17.21; H84 4.78 3.33 16.19"}, "run_times": ["relaxations with the learned potential PET-MAD and D3(BJ) (82 atoms): 79 s on 8 vCPUs (AMD EPYC).", "search for the step's paths with the learned potential PET-MAD and D3(BJ) (84 atoms): 2,169 s on 16 vCPUs (AMD EPYC).", "starts for a second search with the learned potential PET-MAD and D3(BJ) (84 atoms): 223 s on 8 vCPUs (AMD EPYC).", "searches for saddles and their ends with a learned potential, and not DFT (84 atoms): 82 s on one shared H100.", "single points on a second search's paths with the learned potential PET-MAD and D3(BJ) (84 atoms): 55 s on 4 vCPUs (AMD EPYC).", "search for the lowest product with the learned potential PET-MAD and D3(BJ) (84 atoms): 207 s on 16 vCPUs (Intel Xeon).", "first guesses at the step's saddles with the learned potential PET-MAD and D3(BJ) (84 atoms): 169 s on 16 vCPUs (Intel Xeon).", "relaxations with a learned potential, and not DFT (84 atoms): 31 s on one shared H100.", "checks of the proposed structures with the learned potential PET-MAD and D3(BJ) (84 atoms): 21 s on 8 vCPUs (AMD EPYC).", "single points of a molecule or a capped cluster in HSE06-D3(BJ), ωB97M-V, r²SCAN+rVV10, in a triple-zeta basis, in PySCF, 5 runs (2 to 18 atoms): 10 to 376 s each on 8 vCPUs (AMD EPYC).", "CCSD(T) of a molecule or a capped cluster in a triple-zeta basis, with MP2 in a quadruple-zeta one, in PySCF, 4 runs (16 to 18 atoms): 396 to 1,025 s each on 16 vCPUs (AMD EPYC).", "CCSD(T) of a molecule or a capped cluster in a triple-zeta basis, with MP2 in a quadruple-zeta one, in PySCF (2 atoms): 10 s on 8 vCPUs (AMD EPYC)."]}